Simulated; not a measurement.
{"formula": "Cr4OF11", "space_group": "P2", "property": "dielectric response", "method": {"name": "r²SCAN+U (U = 1 eV on Cr) finite displacements for the vibrations and the Born charges, by forces and Berry phases, and HSE06 perturbation theory for the electronic permittivity, at 0 K, in its magnetic order", "program": "dft", "known_error": "In our tests of this method on magnetic insulators in which HSE06 gave a value, most of them with a U, the electronic permittivity was typically 5% from the measured one (12 crystals, whose mean errors reached 10%), and the static one typically 7% (15, many measured at room temperature, whose mean errors reached 21%)."}, "notes": ["Perturbation theory here doesn't take r²SCAN with spin, so the electronic permittivity is HSE06's, on the same structure.", "The indices and the reflectance, at normal incidence, hold well below the gap and above the vibrations, and the polarisability is by Clausius and Mossotti's relation. A single permittivity is a mean over directions, and the single index and the reflectance follow from the mean electronic permittivity. The principal indices are listed lowest first, and the birefringence is their spread.", "Tensors have x along a and y in the plane of a and b, and a Born tensor is that of the atom at its site's listed position, with a row for each direction of the field. An element's sites are numbered in the structure's order.", "The listed frequencies are harmonic, at Γ and transverse, with each degenerate set given once. Stability away from Γ wasn't calculated.", "The static permittivity is for a cell that keeps its shape, so it leaves out any part from a piezoelectric strain.", "The remaining notes are on the crystal's structure and ground state.", "In our tests on five chlorides and bromides, the gap in r²SCAN with a U was up to 1.5 eV too narrow. We have tested no fluoride, whose gap may be several eV too narrow.", "r²SCAN+U can choose the wrong magnetic order, or give one to a crystal that really has none."], "caution": "Some of these results are doubtful; see the notes after them.", "structure": {"cell": {"a": 5.251, "b": 4.929, "c": 7.094, "beta": 95.22}, "sites": [["Cr", "2e", 0.0004, 0, 0.2375], ["Cr", "2e", 0.4992, 0.4951, 0.7498], ["O", "1a", 0, 0.126, 0], ["F", "1b", 0, 0.8792, 0.5], ["F", "1c", 0.5, 0.3557, 0], ["F", "1d", 0.5, 0.6328, 0.5], ["F", "2e", 0.1838, 0.6791, 0.1838], ["F", "2e", 0.1845, 0.3106, 0.6853], ["F", "2e", 0.315, 0.1803, 0.3164], ["F", "2e", 0.3152, 0.8107, 0.8175]], "relaxed_in": "r²SCAN+U (U = 1 eV on Cr)", "starting_structure": "a calculated one from the Alexandria database"}, "values": {"static_permittivity": 6.2, "electronic_permittivity": 2.96, "ionic_permittivity": 3.24, "refractive_index": 1.72, "principal_refractive_indices": [1.634, 1.647, 1.868], "birefringence": 0.234, "reflectance_below_the_gap": 0.07, "electronic_polarisability_Å3_per_formula_unit": 17.2, "static_permittivity_tensor": [[6.52, 0, -0.44], [0, 5.34, 0], [-0.44, 0, 6.73]], "electronic_permittivity_tensor": [[2.73, 0, -0.12], [0, 2.67, 0], [-0.12, 0, 3.47]], "born_charges_e": [{"site": "Cr1", "mean": 3.28, "tensor": [[3.79, -0.3, -0.03], [0.26, 3.36, 0.71], [-0.06, -0.08, 2.7]]}, {"site": "Cr2", "mean": 3.52, "tensor": [[3.66, -0.3, -0.13], [0.3, 3.46, 0.35], [-0.13, -0.48, 3.45]]}, {"site": "O", "mean": -0.15, "tensor": [[-0.68, 0, -0.11], [0, -0.44, 0], [-0.09, 0, 0.66]]}, {"site": "F1", "mean": -1.8, "tensor": [[-0.64, 0, 0.33], [0, -0.64, 0], [0.33, 0, -4.13]]}, {"site": "F2", "mean": -1.07, "tensor": [[-0.63, 0, 0.12], [0, -0.66, 0], [0.13, 0, -1.93]]}, {"site": "F3", "mean": -1.28, "tensor": [[-0.54, 0, 0.23], [0, -0.61, 0], [0.21, 0, -2.69]]}, {"site": "F4", "mean": -1.15, "tensor": [[-1.52, 0.91, -0.07], [0.97, -1.49, -0.01], [-0.28, 0.25, -0.45]]}, {"site": "F5", "mean": -1.18, "tensor": [[-1.57, -0.94, 0.01], [-0.89, -1.35, 0.09], [0.25, 0.33, -0.63]]}, {"site": "F6", "mean": -1.16, "tensor": [[-1.53, -0.92, -0.06], [-0.85, -1.35, -0.03], [-0.4, -0.25, -0.61]]}, {"site": "F7", "mean": -1.15, "tensor": [[-1.6, 0.97, -0.01], [0.96, -1.45, -0.03], [0.33, -0.26, -0.41]]}], "infrared_active_frequencies_cm-1": [102, 111, 155, 162, 162, 168, 183, 200, 203, 207, 221, 223, 234, 245, 259, 261, 271, 275, 281, 289, 294, 294, 309, 315, 339, 345, 353, 442, 446, 450, 458, 476, 502, 502, 510, 514, 518, 520, 521, 522, 523, 552, 556, 617, 633], "permittivity_that_each_adds": [0.0, 0.0, 0.0, 0.0, 0.0, 0.0, 0.01, 0.11, 0.01, 0.03, 0.03, 0.02, 0.0, 0.0, 0.27, 0.0, 0.0, 0.25, 0.06, 0.06, 0.07, 0.02, 0.02, 0.02, 0.0, 0.01, 0.0, 0.32, 0.01, 0.12, 0.06, 0.01, 0.01, 0.21, 0.0, 0.13, 0.46, 0.02, 0.04, 0.06, 0.46, 0.14, 0.18, 0.0, 0.0], "other_optical_frequencies_cm-1": [], "highest_polar_longitudinal_frequency_cm-1": 705}, "ground_state": {"method": "r²SCAN+U", "program": "dft", "energy_above_hull_meV_per_atom": 30, "magnetic_order": "ferromagnetic", "kind_of_order_is_decided_in_this_method": false}, "notes_on_the_results": {"notes": ["Of the 3.24 that the ions add to the mean permittivity, 0.46 comes from the vibration at 523 cm⁻¹ (kinetic energy 76% F and 24% Cr), 0.46 from that at 518 cm⁻¹ (61% F, 22% O and 17% Cr) and 0.32 from that at 442 cm⁻¹ (88% F and 12% Cr). The lowest vibration that adds 0.1 or more is at 200 cm⁻¹ (90% F), and adds 0.11. The polar vibrations' mean frequency, weighted by what each adds and taken over inverse squares, is 367 cm⁻¹.", "The lowest optical vibration's kinetic energy is 55% Cr and 45% F, and the highest one's 99% F.", "Where the gap without exact exchange is narrow or closed, as it is here, HSE06's electronic permittivity can be far off.", "For comparison, the crystal was relaxed again and calculated wholly in PBEsol, with a U of 2.8 eV on Cr. Its volume there is 0.2% larger. Its gap on the k-mesh is then 0.60 eV. That gives a mean electronic permittivity of 3.88 and a static one of 7.41, with the lowest vibration at 99 cm⁻¹. That relaxation, and any run in PBEsol with phonons or Berry phases, count in this record's times, but not in its values.", "The remaining notes are on the crystal's structure and ground state.", "The magnetic order is undecided, since the lowest states are too close to rank with confidence."]}, "run_times": {"this_property": ["r²SCAN+U finite-difference Γ-point phonons with their ground state (16 atoms, 140 k-points, spin-polarised): 23 min on 16 vCPUs (Intel Xeon).", "r²SCAN+U single point with Berry-phase polarisation, 49 runs (16 atoms, 336 k-points, spin-polarised): 24 s to 2.0 min each on 16 vCPUs, summing to 58 min.", "HSE06 single point (16 atoms, 48 k-points, spin-polarised): 2.7 min on 16 vCPUs (Intel Xeon).", "HSE06 DFPT permittivity and Born charges with their ground state (16 atoms, 48 k-points, further k-points of its own for the field's response, spin-polarised): 20 min on 32 vCPUs (Intel Xeon).", "PBEsol+U single point, 4 runs (16 atoms, spin-polarised): from 11 s (36 k-points, light settings) to 20 s (60 k-points) on 4 vCPUs (Intel Xeon), summing to 61 s.", "PBEsol+U single point, 2 runs (16 atoms, spin-polarised): 30 s (256 k-points) and 40 s (200 k-points) on 16 vCPUs (Intel Xeon).", "PBEsol+U search for the lowest filling of the orbitals, 2 runs (16 atoms, 18 k-points, spin-polarised, light settings): 9 to 37 s each on 4 vCPUs (Intel Xeon).", "PBEsol+U relaxation (16 atoms, 96 k-points, spin-polarised, 6 steps): 24 s on 16 vCPUs (Intel Xeon).", "PBEsol+U single point with band energies, 2 runs (16 atoms, 200 k-points, spin-polarised): 24 s (bands at 38 k-points) and 40 s (bands at 212 k-points) on 16 vCPUs (Intel Xeon).", "PBEsol+U DFPT Γ-point phonons, permittivity and Born charges with their ground state (16 atoms, 200 k-points, further k-points of its own for the field's response, spin-polarised): 5.1 min on 16 vCPUs (Intel Xeon).", "Together these used 35 vCPU-hours."]}}